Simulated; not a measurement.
{"formula": "Sr2EuSbO6", "space_group": "R-3", "property": "effective masses", "method": {"name": "r²SCAN without spin–orbit coupling or phonons, as the bare bands' conductivity masses, averaged over each edge's carriers at 300 K", "program": "The DFT code and BoltzTraP2 26.3.1"}, "notes": ["A carrier's mass is the harmonic mean over directions.", "The distance to the next band is the least at one k-point, among the states within 0.1 eV of the edge.", "A density-of-states mass is that of one band with both spins which would hold as many carriers.", "Spin–orbit coupling on its heavy atoms can change the masses markedly.", "The moments are held in their order, which a real crystal may have lost at 300 K. Another order, even of nearly the same energy, can halve or double a heavy mass.", "Coordinates of k are in the reciprocal axes of the conventional cell.", "The remaining notes are on the crystal's structure and ground state.", "r²SCAN puts Eu's filled 4f levels too high, which narrows the gap of a compound of divalent Eu or closes it, and its volume can be 5% too small. It also binds trivalent Eu too weakly, by about 0.6 eV for each Eu atom beyond its usual error, in our test against measurement.", "Beside the open 4f shell of trivalent Ce, Eu or Yb, the gap in r²SCAN usually opens at the 4f levels, and was 4 to 8 times too narrow in our tests on five oxides.", "r²SCAN can choose the wrong magnetic order, or give one to a crystal that really has none."], "caution": "Some of these results are doubtful; see the notes after them.", "values": {"electron_mass_mₑ": 6.9, "electron_masses_by_direction_mₑ": {"in the ab plane": 8.8, "along c": 4.8}, "electron_density_of_states_mass_mₑ": 4.7, "effective_density_of_conduction_states_at_300_K_per_cm3": 2.6e+20, "conduction_bottom_at": "zone-boundary point k = (0, 0, 1.5)", "distance_to_the_next_conduction_band_of_its_spin_eV": 3.67, "distance_to_the_conduction_bottom_of_the_other_spin_eV": 3.43, "hole_mass_mₑ": 3.4, "hole_masses_by_direction_mₑ": {"in the ab plane": 3.2, "along c": 3.9}, "hole_density_of_states_mass_mₑ": 4.4, "effective_density_of_valence_states_at_300_K_per_cm3": 2.3e+20, "valence_top_at": "zone-boundary point k = (0.5, 0, 0.5)", "distance_to_the_next_valence_band_of_its_spin_eV": 0.0, "distance_to_the_valence_top_of_the_other_spin_eV": 0.82}, "structure": {"cell": {"a": 5.95, "c": 14.165}, "sites": [["Sr", "6c", 0, 0, 0.2567], ["Eu", "3a", 0, 0, 0], ["Sb", "3b", 0, 0, 0.5], ["O", "18f", 0.0297, 0.4378, 0.2474]], "relaxed_in": "r²SCAN", "starting_structure": "a guess, made by putting other elements into a structure that a learned potential had relaxed, and scaling its cell"}, "ground_state": {"method": "r²SCAN", "program": "dft", "energy_above_hull_meV_per_atom": 8, "magnetic_order": "ferromagnetic", "kind_of_order_is_decided_in_this_method": false}, "notes_on_the_results": {"notes": ["The gap of these bands, 0.56 eV, is well under HSE06's, 3.64, so their edges may be other states than the real ones, or have other shapes.", "The remaining notes are on the crystal's structure and ground state.", "The crystal lies 8 meV per atom above another structure of this formula, one built by analogy with a form of Sr₂SmSbO₆, in space group P2_1/c.", "Its Eu has a moment of about 6 μB, which marks it as trivalent, or nearly so. The real trivalent ion has no moment in its ground state, since its orbital moment, which is left out here, cancels its spin. r²SCAN also puts its one empty majority-spin 4f level at or just above the Fermi level, which closes any real gap or makes it far too narrow.", "The magnetic order is undecided, since the lowest states are too close to rank with confidence.", "The gap depends on the order: in r²SCAN and on the same k-points, another state, with opposed spins and no net moment, has a gap that is 0.13 eV wider."], "on_the_method": {"known_error": "We have no test on magnets or on bands as narrow as its electrons' and holes', whose masses depend strongly on the functional, and whose real carriers often hop as small polarons."}}, "run_times": {"this_property": ["r²SCAN single point with band energies, 5 runs (10 atoms, 400 k-points, spin-polarised): from 18 s to 39 s (both of those: bands at 320 k-points) on 16 vCPUs, summing to 2.2 min.", "BoltzTraP2, band interpolation and Boltzmann transport (10 atoms, 3 bands, 381 irreducible k-points): 8 s on 4 vCPUs (AMD EPYC).", "Together these used 36 vCPU-minutes."]}}